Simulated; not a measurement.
{"formula": "C38H24Co2N6O10", "space_group": "P-1", "property": "orbital make-up of the electronic states", "method": {"name": "r²SCAN+rVV10, with Löwdin's projections of the states", "program": "our DFT code", "known_error": "In our tests on 61 crystals, our DFT code and VASP agreed within 0.05 eV on a centre and 1 point on a share nine times in ten, but another choice of orbitals often changes a share by 10 to 60% of itself, and typically moves a centre by 0.1 eV, or by 0.3 for an early metal's d and 0.7 for a metal's p."}, "notes": ["Our DFT code projects the states on free atoms' orbitals, made orthogonal by Löwdin's method, and our own script averages over energy, so counts and shares are approximate.", "A shell's centre is the mean energy of the middle 80% of its filled states, over all its element's atoms, and its marks are the means around their 10% and 90% points. Its count includes its share of the bonds, so a formally empty shell has one too.", "Energies are from the valence-band top, and states are counted down to −12 eV. A shell may have gaps between its marks, so its centre is a mean and needn't be a level. Weight in a distant band can pull a mark far out, and the centre too.", "The shares of the highest filled and the lowest empty state are means over any states that are degenerate with them. Those within 0.3 eV can differ, since a flatter band nearby can outweigh that state.", "The rest of the states lies in shells that aren't named, such as most elements' outer s, or in no orbital, as between the atoms. Most metals' empty p shells aren't projected on, so their neighbours' counts and shares take in part of that weight.", "The remaining notes are on the crystal's structure and ground state.", "Without a U, the gap in r²SCAN+rVV10 of a compound with moments on an open d shell can be several times too narrow.", "r²SCAN+rVV10 can choose the wrong magnetic order, or give one to a crystal that really has none."], "caution": "Some of these results are doubtful; see the notes after them.", "structure": {"cell": {"a": 7.305, "b": 9.62, "c": 11.879, "alpha": 106.01, "beta": 103.98, "gamma": 90.88}, "sites": [["N", "2i", 0.1599, 0.2811, 0.2417], ["N", "2i", 0.211, 0.8464, 0.5451], ["N", "2i", 0.3101, 0.9032, 0.0537], ["H", "2i", 0.0257, 0.5929, 0.468], ["H", "2i", 0.1377, 0.9661, 0.3574], ["H", "2i", 0.1018, 0.1666, 0.3539], ["H", "2i", 0.1928, 0.4107, 0.9015], ["H", "2i", 0.2197, 0.7791, 0.5992], ["H", "2i", 0.2406, 0.4092, 0.1457], ["H", "2i", 0.3003, 0.6958, 0.0707], ["H", "2i", 0.3359, 0.3063, 0.534], ["H", "2i", 0.3457, 0.1155, 0.0523], ["H", "2i", 0.4231, 0.8021, 0.7499], ["H", "2i", 0.4814, 0.5654, 0.3192], ["H", "2i", 0.4714, 0.2369, 0.7241], ["Co", "2i", 0.0734, 0.8244, 0.9022], ["C", "2i", 0.0075, 0.6485, 0.3988], ["C", "2i", 0.0356, 0.2124, 0.7801], ["C", "2i", 0.0557, 0.1353, 0.8749], ["C", "2i", 0.0708, 0.8586, 0.3371], ["C", "2i", 0.0977, 0.4221, 0.7182], ["C", "2i", 0.0971, 0.7876, 0.4269], ["C", "2i", 0.1157, 0.3543, 0.8095], ["C", "2i", 0.1769, 0.5756, 0.7437], ["C", "2i", 0.1896, 0.2556, 0.3496], ["C", "2i", 0.2665, 0.3916, 0.2343], ["C", "2i", 0.3078, 0.98, 0.5918], ["C", "2i", 0.3218, 0.3373, 0.4519], ["C", "2i", 0.3646, 0.8058, 0.1148], ["C", "2i", 0.3903, 0.0394, 0.1035], ["C", "2i", 0.4007, 0.4788, 0.3325], ["C", "2i", 0.4313, 0.0141, 0.7185], ["C", "2i", 0.4306, 0.4541, 0.446], ["C", "2i", 0.4803, 0.9147, 0.784], ["C", "2i", 0.4908, 0.8428, 0.2275], ["O", "2i", 0.0574, 0.9991, 0.843], ["O", "2i", 0.0679, 0.2117, 0.9826], ["O", "2i", 0.1946, 0.6195, 0.6575], ["O", "2i", 0.2162, 0.6544, 0.8544], ["O", "2i", 0.3007, 0.0709, 0.5363]], "relaxed_in": "r²SCAN+rVV10", "starting_structure": "a measured one from the Crystallography Open Database"}, "values": {"filled_shells": {"N 2p": {"electrons_per_atom": 3.5, "centre_eV": -5.56, "lower_mark_eV": -10.4, "upper_mark_eV": -1.9}, "H 1s": {"electrons_per_atom": 0.7, "centre_eV": -6.68, "lower_mark_eV": -10.3, "upper_mark_eV": -4.1}, "Co 3d": {"electrons_per_atom": 7.2, "centre_eV": -1.85, "lower_mark_eV": -4.9, "upper_mark_eV": -0.1}, "C 2p": {"electrons_per_atom": 2.5, "centre_eV": -5.62, "lower_mark_eV": -9.7, "upper_mark_eV": -1.9}, "O 2p": {"electrons_per_atom": 4.7, "centre_eV": -4.12, "lower_mark_eV": -8.1, "upper_mark_eV": -1.4}}, "shares_within_0.3_eV_of_the_valence_band_top_percent": {"Co 3d": 75, "O 2p": 8, "N 2p": 7, "C 2p": 6, "H 1s": 1, "the rest": 4}, "shares_within_0.3_eV_of_the_conduction_band_bottom_percent": {"C 2p": 45, "Co 3d": 31, "N 2p": 14, "O 2p": 6, "the rest": 4}, "shares_of_the_highest_filled_state_percent": {"Co 3d": 89, "O 2p": 5, "C 2p": 4, "the rest": 1}, "shares_of_the_lowest_empty_state_percent": {"C 2p": 44, "Co 3d": 32, "N 2p": 15, "O 2p": 5, "the rest": 4}, "other_spins_edge_below_the_valence_band_top_eV": 0.15, "other_spins_edge_above_the_conduction_band_bottom_eV": 0.08, "top_and_bottom_have_opposite_spins": false}, "ground_state": {"method": "r²SCAN+rVV10", "program": "our DFT code", "energy_above_hull_meV_per_atom": 208, "magnetic_order": "ferromagnetic", "kind_of_order_is_decided_in_this_method": false}, "notes_on_the_results": {"notes": ["What a shell has below the lowest energy that is counted, as in the 2s bands of N, O and F, is left out, so its count can be short. That limit may run through a band here, so the marks and centres of N 2p and H 1s may depend on it.", "The remaining notes are on the crystal's structure and ground state.", "The magnetic order is undecided, since the lowest states are too close to rank with confidence.", "The gap depends on the order: in r²SCAN+rVV10 and on the same k-points, another state, with opposed spins and no net moment, has a gap that is 0.05 eV wider."]}, "run_times": {"this_property": ["Our DFT code, r²SCAN+rVV10 single point with density of states (80 atoms, 36 k-points, 240-point k-mesh for the density of states, spin-polarised): 10 min on 16 vCPUs (AMD EPYC)."]}}